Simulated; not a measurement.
{"step": "CH3CH2I* → C2H5* + I*", "covered_by": "cod*, 2 in the cell, or 1.3 a nm²", "abbreviations": {"cod": "1,5-cyclooctadiene, C8H12"}, "face": "Ru(0001)", "about": "Part of a network of reactions for the thermal atomic layer deposition of Ru on itself. The slab was cut from the crystal at rev-vdW-DF2's lattice (a = 2.711, c = 4.276 Å), and is 6.4 Å thick, with its lowest 50% of atoms held. In rev-vdW-DF2's tests of this slab with Cl, CO and an adatom, a finer k-mesh than the energies' moved an energy of adsorption by up to 0.01 eV (0.5%), a wider cell (where the site was the same) by 0.01 eV (0.6%), and more held layers by 0.07 eV (3.3%), where the percentages are of those energies' mean size.", "method": "Plane-wave PAW DFT in our DFT code. rev-vdW-DF2 made the structures and vibrations, from starts that learned potentials proposed, and r²SCAN+rVV10, optB88-vdW and RPBE are single points on those structures. optB88-vdW is close kin to rev-vdW-DF2, so their agreement shows little. RPBE has no dispersion, so it binds large fragments too weakly, to the slab and to each other. A star marks what is adsorbed. Energies are electronic, with no zero-point energy unless they say so. PET-MAD ran with D3 dispersion. The slab is Ru100, with its lowest 50 atoms held, in a cell of 1.59 nm² by 25 Å, with a dipole correction. Its k-mesh is 2×2 shifted for structures and 3×3 shifted for energies, which are extrapolated from a Gaussian smearing of 0.2 eV. Each energy had a search for lower electronic states. rev-vdW-DF2's also tested for a magnet, and the other methods have spin only where it found one. In a bond or a structure the slab's atoms are marked (s) and the layer's (l), and z is from the slab's highest atom under the layer alone. Atoms count as bonded within 1.22 times the sum of their covalent radii plus 0.1 Å, and hollows of different stacking aren't told apart. Wavenumbers are with the slab held still, so by the reduced mass the stretch of a bond to one of its atoms is too low, by up to about half where that atom is much the lighter. The layer is held still too, so the stretch of a heavy atom's bond to one of its light atoms can be several times too low. The layer's copies are spectators, and whatever the equation names is added to them. Every structure has that same count, which stay whole on the slab but are arranged anew, and its energy is taken against the layer alone, as its own search arranged it, which needn't be the lowest way. What is added can squeeze the spectators into the rest of a small cell, which can cost more than on a wide face at this coverage. Only a metal atom that is added, bare or in a complex, may bond to spectators, and not if one of its ligands is their like. Any other bond to one counts as another species, and so as another step. Whether such a layer would form, or last at a process's temperature, isn't tested here. Each reactant and product is at its lowest found, in a cell of its own with the whole layer.", "the_layer_alone_in_rev-vdW-DF2": {"copies_by_their_bonds": {"C to 2 Ru (×4); H to 1 Ru (×4)": 1, "C to 1 Ru (×4); H to 1 Ru (×2)": 1}}, "search": "The learned potential PET-MAD began 18 scans and 40 guesses with the bonds half made, tried tops in 112 further arrangements of the spectators, and refined the lowest. DFT tried 2 of its lowest paths, and a lower one may exist. Moves between sites, of the spectators too, are taken to be faster than the step.", "known_errors": ["Against 15 barriers of small molecules on Ru, Rh, Ir and NiAl, derived from measurements (three are those of functionals that match molecular beams, one of them RPBE), the mean absolute error was 0.41 eV (46% of the mean size) in rev-vdW-DF2, 0.50 (55%) in r²SCAN+rVV10, 0.35 (39%) in optB88-vdW and 0.16 (18%) in RPBE. On average rev-vdW-DF2 put the 7 from the gas 0.56 eV (77%) too low, the 5 splittings on the surface 0.29 eV (31%) too low and the 3 recombinations 0.28 eV (22%) too high. In rev-vdW-DF2, 29 differences between them of over 0.2 eV (0.87 on average) were 58% off, and 86% had the right sign. So rev-vdW-DF2 missed our pass mark (0.2 eV and 25%, with differences under 50% off and 85% right in sign). RPBE met it. Trends between faces are barely tested. No measured case had a halogen, a precursor or a large ligand, or was on Mo or a silicide.", "That check is of clean faces. Among spectators only two values were checked, water's binding among O on Ru and CO's barrier to burning among O on Rh (with 0.44 of a layer, against the measured 0.5), and the mean absolute error was 0.18 eV (20% of the mean size) in rev-vdW-DF2, 0.33 (37%) in r²SCAN+rVV10, 0.18 (21%) in optB88-vdW and 0.27 (30%) in RPBE. These are too few for a pass.", "A lower arrangement may exist. A fragment that is no step's reactant has seldom had such a start.", "Of 161 random states and tops on covered faces, a search twice as long from another seed found one lower by over 0.1 eV for 29 (18%), by 1.12 eV at most, and only a higher one for 25. It found one for 1 of the 2 that had none.", "In 14 random cases with no spin in the narrower cells, VASP's r²SCAN+rVV10 gave the saddles' heights over their two ends within 0.008 eV of this program's on average (1.0% of their mean size), and 0.04 eV at worst."], "outcome": "The top is a saddle that was converged on DFT's forces, with a negative curvature along its mode. DFT relaxations from its two sides gave the structures before and after it. Those could stop at 0.05 eV/Å, so either may be a shelf and no true minimum.", "top_above_the_reactants_eV": {"covered": {"rev-vdW-DF2": 0.07, "r²SCAN+rVV10": 0.12, "optB88-vdW": 0.15, "RPBE": 0.17, "range": "0.10 eV, 78% of their mean size (0.08 eV without RPBE)"}, "clean": {"rev-vdW-DF2": 0.1, "r²SCAN+rVV10": 0.13, "optB88-vdW": 0.11, "RPBE": 0.16}}, "top_above_the_free_molecule_eV": {"covered": {"rev-vdW-DF2": -1.15, "r²SCAN+rVV10": -1.28, "optB88-vdW": -1.09, "RPBE": 0.0, "range": "1.28 eV, 145% of their mean size (0.19 eV without RPBE)", "signs": "too near zero to tell"}, "clean": {"rev-vdW-DF2": -1.33, "r²SCAN+rVV10": -1.51, "optB88-vdW": -1.28, "RPBE": -0.28}}, "top_above_the_products_eV": {"covered": {"rev-vdW-DF2": 1.64, "r²SCAN+rVV10": 1.9, "optB88-vdW": 1.66, "RPBE": 1.36, "range": "0.54 eV, 33% of their mean size (0.26 eV without RPBE)"}, "clean": {"rev-vdW-DF2": 1.74, "r²SCAN+rVV10": 1.97, "optB88-vdW": 1.63, "RPBE": 1.49}}, "reaction_energy_eV": {"covered": {"rev-vdW-DF2": -1.56, "r²SCAN+rVV10": -1.78, "optB88-vdW": -1.51, "RPBE": -1.19, "range": "0.59 eV, 39% of their mean size (0.27 eV without RPBE)", "signs": "agree"}, "clean": {"rev-vdW-DF2": -1.63, "r²SCAN+rVV10": -1.84, "optB88-vdW": -1.51, "RPBE": -1.32}}, "rise_of_the_top_from_the_clean_face_eV": {"rev-vdW-DF2": 0.17, "r²SCAN+rVV10": 0.23, "optB88-vdW": 0.19, "RPBE": 0.28, "range": "0.11 eV, 51% of their mean size (0.06 eV without RPBE)", "signs": "agree"}, "rates": {"about": "By transition-state theory, at kT/h over the highest in free energy of the top and the two sides, with no tunnelling, diffusion or count of equivalent paths. Where two fragments meet, a constant is per site, and is to be multiplied by both coverages. The adsorbate's atoms vibrate harmonically on a rigid slab, with imaginary modes and those under 50 cm⁻¹ raised to that, which understates the entropy of what is loosely bound. They leave out the layer's own vibrations and the entropy of its arrangements.", "°C": [200, 300, 400], "forward": {"rev-vdW-DF2_zero_point_change_to_the_top_eV": -0.09, "rev-vdW-DF2_prefactor_over_the_top_at_300_°C_per_s": "3.1e+12", "log10_rate_constant_per_s": {"rev-vdW-DF2": [12.7, 12.7, 12.7], "r²SCAN+rVV10": [12.1, 12.2, 12.3], "optB88-vdW": [11.9, 12.0, 12.1], "RPBE": [11.6, 11.8, 12.0], "range": [1.1, 0.9, 0.7], "range_without_RPBE": [0.8, 0.7, 0.6]}}, "backward": {"rev-vdW-DF2_zero_point_change_to_the_top_eV": -0.05, "rev-vdW-DF2_prefactor_over_the_top_at_300_°C_per_s": "1.2e+13", "log10_rate_constant_per_s": {"rev-vdW-DF2": [-3.9, -0.9, 1.3], "r²SCAN+rVV10": [-6.7, -3.2, -0.7], "optB88-vdW": [-4.1, -1.0, 1.1], "RPBE": [-1.0, 1.5, 3.3], "range": [5.7, 4.7, 4.0], "range_without_RPBE": [2.8, 2.3, 2.0]}}, "from_the_gas": {"about": "Of an ideal gas that is trapped at every collision, and then either leaves or takes this step, on 15 sites a nm². It assumes a free way to where the path begins, which may be a ready hole in the layer, so the real chance may be orders of magnitude lower.", "collisions_per_site_and_s_at_10_Pa": [6500.0, 5900.0, 5400.0], "log10_chance_per_collision_if_the_way_in_is_free": {"rev-vdW-DF2": [0.0, 0.0, 0.0], "r²SCAN+rVV10": [0.0, 0.0, 0.0], "optB88-vdW": [0.0, 0.0, 0.0], "RPBE": [-3.0, -3.0, -3.0], "range": [3.0, 3.0, 3.0], "range_without_RPBE": [0.0, 0.0, 0.0]}}}, "in_rev-vdW-DF2": {"apart": {"CH3CH2I*": "I to 3 Ru", "C2H5*": "C to 2 Ru; H to 1 Ru", "I*": "I to 3 Ru"}, "along_the_path": {"before": {"eV_against_the_top_on_the_structures_mesh": -0.13, "parting_C5–I8_Å": 2.33, "bonded": "I to 3 Ru"}, "top": {"eV_against_the_top_on_the_structures_mesh": 0.0, "parting_C5–I8_Å": 2.77, "bonded": "I to 3 Ru"}, "after": {"eV_against_the_top_on_the_structures_mesh": -1.09, "parting_C5–I8_Å": 4.35, "bonded": "H to 3 Ru; I to 3 Ru"}}, "at_the_top": {"bonds_to_the_slab_Å": {"I8–Ru(s)": [2.67, 2.75, 2.91]}, "own_bonds_Å": {"C1–H2": 1.1, "C1–H3": 1.1, "C1–H4": 1.18, "C1–C5": 1.46, "C5–H6": 1.09, "C5–H7": 1.09}, "bader_charge_e": -0.16, "bader_charges_e": {"C1": -0.01, "H2": 0.01, "H3": 0.01, "H4": 0.0, "C5": -0.11, "H6": 0.02, "H7": 0.02, "I8": -0.1}, "work_function_eV": {"the_layer_alone": 3.68, "with_it": 3.54}, "wavenumbers_cm-1": "83i 48 59 72 87 124 144 233 282 547 706 820 954 1069 1148 1219 1328 1393 1430 2058 2931 3013 3045 3138", "to_the_nearest_spectators_Å": ["H3–H(l) 2.31", "I8–H(l) 3.85"], "structure_Å": "C1 0.00 0.00 2.77; H2 -0.88 0.59 3.07; H3 0.91 0.61 2.87; H4 -0.11 -0.10 1.60; C5 0.09 -1.30 3.42; H6 1.05 -1.81 3.47; H7 -0.64 -1.57 4.18; I8 -1.06 -3.22 1.79; Ru(s) -2.59 -4.22 -0.48; Ru(s) 0.12 -4.22 -0.49; Ru(s) -1.21 -1.84 -0.49; H(l) 2.66 0.51 1.36; H(l) 2.63 -4.23 1.36"}}, "notes": ["Some of the clean face's values are from a cell of another width.", "Past the top further bonds part, to give C2H4* + H* + I*, so the path doesn't end at the equation's products."], "doubts": ["The barrier to getting through the layer from the gas has no estimate here, and may be what limits this step."], "run_times": ["a search for a fragment's layers with the learned potential PET-MAD (260 atoms): 7,534 s on 16 vCPUs (AMD EPYC).", "anneals by molecular dynamics, and relaxations with a learned potential, and not DFT (140 atoms): 61 s on one shared H100.", "relaxations with a learned potential, and not DFT (140 atoms): 1 s on one shared H100.", "rev-vdW-DF2 relaxation of a slab in our DFT code, 5 runs (140 atoms): 224 to 588 s each on 16 vCPUs (AMD EPYC, Intel Xeon).", "rev-vdW-DF2 single point on a slab in our DFT code, with a search for lower electronic states, 3 runs (140 to 148 atoms): 154 to 1,228 s each on 16 vCPUs (AMD EPYC, Intel Xeon).", "a search for a fragment's poses with the learned potential PET-MAD (108 atoms): 499 s on 16 vCPUs (AMD EPYC).", "a search for a step's saddles with the learned potential PET-MAD, 2 runs (108 to 148 atoms): 1,886 to 2,219 s each on 16 vCPUs (Intel Xeon).", "a search for a fragment's poses among spectators with the learned potential PET-MAD (148 atoms): 472 s on 16 vCPUs (Intel Xeon).", "rev-vdW-DF2 search for a saddle and its ends in our DFT code, with the learned potential PET-MAD choosing the steps (148 atoms): 4,441 s on 16 vCPUs (AMD EPYC).", "r²SCAN+rVV10 single point on a slab in our DFT code, with a search for lower electronic states, 2 runs (140 to 148 atoms): 413 to 619 s each on 16 vCPUs (AMD EPYC).", "optB88-vdW single point on a slab in our DFT code, with a search for lower electronic states, 2 runs (140 to 148 atoms): 108 to 165 s each on 16 vCPUs (AMD EPYC).", "RPBE single point on a slab in our DFT code, with a search for lower electronic states, 2 runs (140 to 148 atoms): 106 to 189 s each on 16 vCPUs (AMD EPYC, Intel Xeon).", "rev-vdW-DF2 force constants of an adsorbate by finite differences in our DFT code, 2 runs (148 atoms): 838 to 1,392 s each on 16 vCPUs (AMD EPYC, Intel Xeon)."]}